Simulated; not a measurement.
{"formula": "Ca6In5Sn", "space_group": "Cmmm", "property": "orbital make-up of the electronic states", "method": {"name": "r²SCAN, with Löwdin's projections of the states", "program": "our DFT code", "known_error": "In our tests on 61 crystals, our DFT code and VASP agreed within 0.05 eV on a centre and 1 point on a share nine times in ten, but another choice of orbitals often changes a share by 10 to 60% of itself, and typically moves a centre by 0.1 eV, or by 0.3 for an early metal's d and 0.7 for a metal's p."}, "notes": ["Our DFT code projects the states on free atoms' orbitals, made orthogonal by Löwdin's method, and our own script averages over energy, so counts and shares are approximate.", "A shell's centre is the mean energy of the middle 80% of its filled states, over all its element's atoms, and its marks are the means around their 10% and 90% points. Its count includes its share of the bonds, so a formally empty shell has one too.", "Energies are from the Fermi level, and states are counted down to −17 eV. A shell may have gaps between its marks, so its centre is a mean and needn't be a level. Weight in a distant band can pull a mark far out, and the centre too.", "Densities of states are of both spins, and are converged to about 5%, except beside narrow peaks and in dips. Those at the Fermi level are averaged over about 0.1 eV, so beside a steep edge they take in its tail.", "The rest of the states lies in shells that aren't named, such as most elements' outer s, or in no orbital, as between the atoms. Most metals' empty p shells aren't projected on, so their neighbours' counts and shares take in part of that weight.", "The empty d shell of Ca is projected on for the shares, and not for the counts.", "The d shell of Ca is wide enough to take in part of the neighbours' states, so its weight at the Fermi level can be too high.", "These states are calculated without spin–orbit coupling, which would split In 5p and Sn 5p."], "values": {"filled_shells": {"In 5s": {"electrons_per_atom": 1.6, "centre_eV": -5.32, "lower_mark_eV": -6.7, "upper_mark_eV": -2.4}, "In 5p": {"electrons_per_atom": 2.7, "centre_eV": -1.65, "lower_mark_eV": -4.5, "upper_mark_eV": -0.4}, "Sn 5s": {"electrons_per_atom": 1.7, "centre_eV": -7.19, "lower_mark_eV": -8.0, "upper_mark_eV": -4.0}, "Sn 5p": {"electrons_per_atom": 3.6, "centre_eV": -1.83, "lower_mark_eV": -3.7, "upper_mark_eV": -0.6}}, "states_at_the_fermi_level_per_eV_per_atom": 0.45, "mean_states_per_eV_per_atom_in_ranges_from_the_fermi_level": {"−1.5 to 0 eV": 0.52, "−0.3 to 0 eV": 0.44, "0 to 0.3 eV": 0.4, "0 to 1.5 eV": 0.47}, "shares_at_the_fermi_level_percent": {"In 5p": 45, "Ca 3d": 35, "Sn 5p": 10, "In 5s": 5, "Sn 5s": 1, "the rest": 4}, "states_at_the_fermi_level_per_eV_per_atom_of_its_element": {"Ca 3d": 0.31, "In 5s": 0.057, "In 5p": 0.48, "Sn 5s": 0.038, "Sn 5p": 0.54}}, "structure": {"cell": {"a": 5.446, "b": 16.396, "c": 7.591}, "sites": [["Ca", "4k", 0, 0, 0.2543], ["Ca", "8n", 0, 0.3359, 0.2496], ["In", "2b", 0.5, 0, 0], ["In", "4i", 0, 0.1681, 0], ["In", "4j", 0, 0.1747, 0.5], ["Sn", "2c", 0.5, 0, 0.5]], "relaxed_in": "r²SCAN", "starting_structure": "a calculated one from the Alexandria database"}, "ground_state": {"method": "r²SCAN", "program": "our DFT code", "energy_above_hull_meV_per_atom": 36, "magnetic_order": "none"}, "notes_on_the_results": {"notes": ["Within 1.5 eV of the Fermi level the density of states, per eV and atom and averaged over about 0.1 eV, is highest (0.81) at the lower end of that range. Within 1.5 eV of the Fermi level it is lowest (0.37) at +0.30 eV."]}, "run_times": {"this_property": ["Our DFT code, r²SCAN single point with density of states, 2 runs (12 atoms, 245 k-points, 1,521-point k-mesh for the density of states): 44 to 46 s each on 16 vCPUs (AMD EPYC).", "Of these, the runs added for the analysis of the shells (methods run: r²SCAN) used 12 vCPU-minutes.", "Of these, the runs added for the analysis of the Fermi level (methods run: r²SCAN) used 12 vCPU-minutes.", "A calculation may also rest on runs that weren't added for it."]}}